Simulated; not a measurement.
{"formula": "Bi2MgHfO6", "space_group": "P2_1/c", "property": "effective masses", "method": {"name": "r²SCAN without spin–orbit coupling or phonons, as the bare bands' conductivity masses, averaged over each edge's carriers at 300 K", "program": "The DFT code and BoltzTraP2 26.3.1", "known_error": "Without spin–orbit coupling, masses in compounds of Tl, Pb, Bi, Po or At can be far off, and in our tests on two lead chalcogenides were about four times the measured ones or more."}, "notes": ["A carrier's mass is the harmonic mean over directions.", "The distance to the next band is the least at one k-point, among the states within 0.1 eV of the edge.", "Spin–orbit coupling on its heavy atoms can change the masses markedly.", "Coordinates of k are in the reciprocal axes of the conventional cell.", "The remaining notes are on the crystal's structure and ground state.", "With spin–orbit coupling a gap in r²SCAN is usually too narrow, so it needn't be nearer the real one than the gap without."], "structure": {"cell": {"a": 5.535, "b": 5.847, "c": 9.692, "beta": 124.5}, "sites": [["Bi", "4e", 0.241, 0.0409, 0.7506], ["Mg", "2a", 0, 0, 0], ["Hf", "2d", 0.5, 0, 0.5], ["O", "4e", 0.1339, 0.1878, 0.4473], ["O", "4e", 0.2653, 0.6951, 0.4455], ["O", "4e", 0.3642, 0.0343, 0.2507]], "relaxed_in": "r²SCAN", "starting_structure": "a calculated one from the Alexandria database"}, "values": {"electron_mass_mₑ": 0.71, "electron_masses_by_direction_mₑ": {"at 10° from the normal to the bc plane": 0.46, "at 10° from c": 0.73, "along b": 1.5}, "electron_density_of_states_mass_mₑ": 0.79, "effective_density_of_conduction_states_at_300_K_per_cm3": 1.8e+19, "conduction_bottom_at": "zone-boundary point k = (0.5, 0, 0)", "distance_to_the_next_conduction_band_eV": 0.06, "hole_mass_mₑ": 2.1, "hole_masses_by_direction_mₑ": {"at 4° from the normal to the ab plane": 1.1, "along b": 3.1, "at 4° from a": 4.4}, "hole_density_of_states_mass_mₑ": 5.8, "effective_density_of_valence_states_at_300_K_per_cm3": 3.5e+20, "valence_top_at": "near k = (0, 0.34, 0)", "distance_to_the_next_valence_band_eV": 0.0}, "ground_state": {"method": "r²SCAN", "program": "dft", "energy_above_hull_meV_per_atom": 48, "magnetic_order": "none"}, "notes_on_the_results": {"notes": ["The remaining notes are on the crystal's structure and ground state.", "Without spin–orbit coupling, a wide gap in r²SCAN of an oxide of Bi is typically within about 10% of the measured edge of absorption."]}, "run_times": {"this_property": ["r²SCAN single point with band energies, 6 runs (20 atoms, 36 k-points): from 10 s (bands at 63 k-points) to 29 s (bands at 320 k-points) on 16 vCPUs (AMD EPYC), summing to 1.9 min.", "r²SCAN single point with band energies (20 atoms, 36 k-points, bands at 1 k-point): 9 s on 4 vCPUs (AMD EPYC).", "BoltzTraP2, band interpolation and Boltzmann transport (20 atoms, 8 bands, 672 irreducible k-points): 30 s on 4 vCPUs (AMD EPYC).", "Together these used 33 vCPU-minutes."]}}